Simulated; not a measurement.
{"formula": "SrCoSi2", "space_group": "Cmcm", "property": "relaxed structure and formation energy", "method": {"name": "r²SCAN", "program": "dft", "known_error": "On alloys and other crystals with few anions or none in our tests, it missed measured formation enthalpies by 0.05 eV per atom and volumes by 1.5% on average. Its competing phases and elements may have used any of our builds. Put on one zero, their energies agreed within 0.13 meV per atom in nine of ten, but about one magnetic run in fifty ended in another state."}, "notes": ["The hull is built from a list of measured and predicted phases of these elements, in the same method. Most of those were relaxed by a learned potential and then loosely by DFT, which in a few left the potential's cell as it was.", "In our tests the cohesive energies of 22 transition metals missed by 0.4 eV per atom on average, and a compound carries its elements' errors in proportion.", "The states at the Fermi level are averaged over about 0.1 eV.", "The formation energy is relative to fcc Sr (ferromagnetic in r²SCAN, unlike the real metal; the moments lower that metal by about 8 meV per Sr atom), ferromagnetic fcc Co (lower in r²SCAN than its usual form) and diamond Si.", "Our list of phases has no other structure of this formula, so none was compared.", "r²SCAN puts the magnetic metals Cr, Fe and Co too low in energy beside many of their compounds, so one that has been made can seem unstable, most of all where that element is among its competing phases. In our tests, the formation energies of CoSb, Co₂P, Zr₂Co, HfCo₂, FeGe, FeSi and Cr₃Si lay about 0.1 to 0.2 eV per atom above measured ones, but those of Pt's alloys with Cr or Fe (CrPt₃, FePt, FePt₃ and Fe₃Pt) lay about as far below."], "caution": "Some of these results are doubtful; see the notes after them.", "values": {"formation_energy_eV_per_atom": -0.469, "energy_above_hull_meV_per_atom": 44, "cohesive_energy_eV_per_atom": 4.43, "band_gap_eV": 0.0, "states_at_fermi_level_per_eV_per_atom": 0.42, "unenhanced_sommerfeld_coefficient_mJ_per_K2_per_mol_of_atoms": 1.0, "density_g_per_cm3": 4.64, "volume_Å3_per_atom": 18.13, "magnetic_order": "none", "dimensions_of_bonding": 3, "is_polar": false, "nearest_neighbours_Å": {"Co–Si": 2.32, "Sr–Co": 3.12}, "neighbours": {"Sr": "3 Co (1 at 3.12 and 2 at 3.29 Å), 10 Si (4 at 3.18, 2 at 3.31 and 4 at 3.55 Å) and 4 Sr (2 at 3.49 and 2 at 3.82 Å) [2 more Co at 3.80 Å]", "Co": "6 Si (4 at 2.32 and 2 at 2.33 Å) and 3 Sr (1 at 3.12 and 2 at 3.29 Å)", "Si": "3 Co (2 at 2.32 and 1 at 2.33 Å), 3 Si (1 at 2.50 and 2 at 2.57 Å) and 5 Sr (2 at 3.18, 1 at 3.31 and 2 at 3.55 Å)"}, "shortest_distances_of_other_pairs_Å": {"Co–Co": 3.82}, "lowest_mixture_of_other_formulas": [{"formula": "CoSi", "space_group": "P2_13", "share_of_atoms": 0.5, "formation_energy_eV_per_atom": -0.479, "structure_is_from": "the Materials Project"}, {"formula": "SrSi", "space_group": "Cmcm", "share_of_atoms": 0.5, "formation_energy_eV_per_atom": -0.547, "structure_is_from": "the Materials Project"}], "energy_above_that_mixture_meV_per_atom": 44}, "structure": {"cell": {"a": 3.821, "b": 11.579, "c": 6.555}, "sites": [["Sr", "4c", 0, 0.0513, 0.25], ["Co", "4c", 0, 0.7822, 0.25], ["Si", "8f", 0, 0.3161, 0.0594]], "relaxed_in": "r²SCAN", "before_relaxation": {"source": "a guess, made by putting other elements into a known structure and scaling its cell", "space_group": "Cmcm", "cell": {"a": 3.955, "b": 9.724, "c": 7.472}, "sites": [["Sr", "4c", 0, 0.0609, 0.25], ["Co", "4c", 0, 0.7817, 0.25], ["Si", "8f", 0, 0.348, 0.0487]]}}, "notes_on_the_results": {"notes": ["DFT reaches this structure both by itself and after a learned potential has taken the relaxation's first steps. No distortion of lower symmetry was looked for, except any that an order of spins or orbitals brings, so the crystal may be unstable against one.", "The crystal's relaxation moved far from the starting structure.", "No lower state came from starting with parallel or opposed spins."]}, "run_times": {"relaxation_and_ground_state": ["The learned potential PET-OMat, first guess at the structure, which DFT may not use (8 atoms): 10 s on 4 vCPUs (AMD EPYC).", "r²SCAN single point, 10 runs (8 atoms): from 8 s (72 k-points, spin-polarised) to 16 s (216 k-points, spin-polarised, light settings) on 4 vCPUs (AMD EPYC), summing to 1.9 min.", "r²SCAN single point, 4 runs (16 atoms, spin-polarised, light settings): from 10 s to 15 s (both of those: 144 k-points) on 16 vCPUs (AMD EPYC), summing to 48 s.", "r²SCAN relaxation, 2 runs (8 atoms): 8 s (300 k-points, 5 steps) and 12 s (600 k-points, 4 steps) on 16 vCPUs (AMD EPYC).", "r²SCAN relaxation, 2 runs (8 atoms): 11 s (96 k-points, 4 steps) and 20 s (120 k-points, 8 steps) on 4 vCPUs (AMD EPYC).", "r²SCAN single point with band energies (8 atoms, 288 k-points, bands at 244 k-points): 7 s on 16 vCPUs (AMD EPYC).", "Together these used 31 vCPU-minutes."]}}